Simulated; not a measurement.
{"formula": "SrCuAlSi2", "space_group": "I-4m2", "property": "relaxed structure and formation energy", "method": {"name": "r²SCAN", "program": "dft", "known_error": "On alloys and other crystals with few anions or none in our tests, it missed measured formation enthalpies by 0.05 eV per atom and volumes by 1.5% on average. Its competing phases and elements may have used any of our builds. Put on one zero, their energies agreed within 0.13 meV per atom in nine of ten, but about one magnetic run in fifty ended in another state."}, "notes": ["A learned potential took the relaxation's first steps, and DFT finished it. No distortion of lower symmetry was looked for, except any that an order of spins or orbitals brings, so the crystal may be unstable against one.", "The hull is built from a list of measured and predicted phases of these elements, in the same method. Most of those were relaxed by a learned potential and then loosely by DFT, which in a few left the potential's cell as it was.", "In our tests the cohesive energies of 22 transition metals missed by 0.4 eV per atom on average, and a compound carries its elements' errors in proportion.", "The states at the Fermi level are averaged over about 0.1 eV.", "The formation energy is relative to fcc Sr (ferromagnetic in r²SCAN, unlike the real metal; the moments lower that metal by about 8 meV per Sr atom), fcc Cu, fcc Al and diamond Si.", "Our list of phases has no other structure of this formula, so none was compared."], "values": {"formation_energy_eV_per_atom": -0.363, "energy_above_hull_meV_per_atom": 34, "cohesive_energy_eV_per_atom": 4.09, "band_gap_eV": 0.0, "states_at_fermi_level_per_eV_per_atom": 0.17, "unenhanced_sommerfeld_coefficient_mJ_per_K2_per_mol_of_atoms": 0.4, "density_g_per_cm3": 4.22, "volume_Å3_per_atom": 18.44, "magnetic_order": "none", "dimensions_of_bonding": 3, "is_polar": false, "nearest_neighbours_Å": {"Si–Si": 2.43, "Al–Si": 2.51, "Cu–Si": 2.51, "Sr–Si": 3.24}, "neighbours": {"Sr": "8 Si at 3.24 Å, 4 Cu at 3.33 Å and 4 Al at 3.33 Å", "Cu": "4 Si at 2.51 Å, 4 Al at 3.00 Å and 4 Sr at 3.33 Å", "Al": "4 Si at 2.51 Å, 4 Cu at 3.00 Å and 4 Sr at 3.33 Å", "Si": "1 Si at 2.43 Å, 2 Cu at 2.51 Å, 2 Al at 2.51 Å and 4 Sr at 3.24 Å"}, "lowest_mixture_of_other_formulas": [{"formula": "Sr2CuSi3", "space_group": "Fmmm", "share_of_atoms": 0.412, "formation_energy_eV_per_atom": -0.549, "structure_is_from": "OQMD"}, {"formula": "SrCu7Al6", "space_group": "Cmcm", "share_of_atoms": 0.263, "formation_energy_eV_per_atom": -0.351, "structure_is_by_analogy": true}, {"formula": "SrAl2Si2", "space_group": "P-3m1", "share_of_atoms": 0.219, "formation_energy_eV_per_atom": -0.357, "structure_is_from": "the Materials Project"}, {"formula": "Si", "share_of_atoms": 0.106}], "energy_above_that_mixture_meV_per_atom": 34}, "structure": {"cell": {"a": 4.242, "c": 10.252}, "sites": [["Sr", "2a", 0, 0, 0], ["Cu", "2c", 0, 0.5, 0.25], ["Al", "2d", 0, 0.5, 0.75], ["Si", "4e", 0, 0, 0.3816]], "relaxed_in": "r²SCAN", "before_relaxation": {"source": "a calculated one from the Alexandria database", "space_group": "I-4m2", "cell": {"a": 4.255, "c": 10.337}, "sites": [["Sr", "2a", 0, 0, 0], ["Cu", "2c", 0, 0.5, 0.25], ["Al", "2d", 0, 0.5, 0.75], ["Si", "4e", 0, 0, 0.3819]]}}, "notes_on_the_results": {"notes": ["No moments survive from a start with parallel spins.", "Its electrons could fill whole bands, but these overlap the next by at least 0.78 eV."]}, "run_times": {"relaxation_and_ground_state": ["The learned potential PET-MAD, first guess at the structure, which DFT may not use (5 atoms): 10 s on 4 vCPUs (AMD EPYC).", "r²SCAN single point, 4 runs (5 atoms): from 5 s (400 k-points, light settings) to 13 s (972 k-points) on 4 vCPUs (AMD EPYC), summing to 35 s.", "r²SCAN relaxation, 2 runs (5 atoms): 13 s (400 k-points, 6 steps) and 15 s (972 k-points, 4 steps) on 4 vCPUs (AMD EPYC).", "r²SCAN single point with band energies (5 atoms, 512 k-points, bands at 210 k-points): 18 s on 4 vCPUs (AMD EPYC).", "Together these used 6.1 vCPU-minutes."]}}